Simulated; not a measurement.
{"formula": "MgInGaTe4", "space_group": "I-4", "property": "piezoelectric response", "method": {"name": "r²SCAN+rVV10, from the Berry phases and stresses of strained cells, the Born charges and the vibrations at Γ, at 0 K, with the response to a field in r²SCAN", "program": "dft", "known_error": "In our tests of r²SCAN on three crystals like wurtzite, d₃₃ was 2 to 20% from the measured one, and a soft crystal's coefficients, or those whose electrons' and atoms' parts largely cancel, can be much further off."}, "notes": ["The coefficients are the independent ones of one domain, in Voigt's notation, with x along a and y in the plane of a and b. e is for a held strain, and d for a free crystal. Both change sign in the inverted crystal.", "The values leave out spin–orbit coupling.", "The remaining notes are on the crystal's structure and ground state.", "The gap in r²SCAN+rVV10 is typically 20 to 30% too narrow, by our tests.", "With spin–orbit coupling a gap in r²SCAN+rVV10 is usually too narrow, so it needn't be nearer the real one than the gap without."], "caution": "Some of these results are doubtful; see the notes after them.", "values": {"largest_longitudinal_e_C_per_m2": 0.13, "largest_longitudinal_d_pC_per_N": 2.7, "largest_shear_d_pC_per_N": 5.4, "size_of_hydrostatic_d_pC_per_N": 0.0, "largest_longitudinal_g_mV_m_per_N": 29.3, "largest_thickness_coupling_k2_percent": 0.3, "largest_shear_thickness_coupling_k2_percent": 0.6, "largest_clamped_film_e31f_C_per_m2": 0.12, "largest_harvesting_figure_GPa": 0.15, "e_C_per_m2": {"e14": 0.1, "e15": 0.04, "e31": 0.0, "e36": 0.12}, "d_pC_per_N": {"d14": 4.3, "d15": 1.8, "d31": -0.4, "d36": 5.3}, "elastic_constants_GPa": {"C11": 43.2, "C12": 23.2, "C13": 23.8, "C33": 43.3, "C44": 22.7, "C66": 23.1, "C16": 1.4}}, "structure": {"cell": {"a": 6.189, "c": 12.177}, "sites": [["Mg", "2a", 0, 0, 0], ["In", "2c", 0, 0.5, 0.25], ["Ga", "2b", 0, 0, 0.5], ["Te", "8g", 0.2128, 0.2621, 0.6313]], "relaxed_in": "r²SCAN+rVV10", "starting_structure": "a calculated one, made by putting other elements into a structure from the Materials Project or the Crystallography Open Database and relaxing it with the learned potential PET-OMat"}, "ground_state": {"method": "r²SCAN+rVV10", "program": "dft", "energy_above_hull_meV_per_atom": 0, "magnetic_order": "none"}, "notes_on_the_results": {"notes": ["The longitudinal e is largest in size along (x, y, z) = (0.64, 0.50, 0.58), at +0.13 C/m². Of that, −0.47 comes from the electrons with the atoms held, and +0.60 from the atoms' shifts.", "A plate's most nearly longitudinal thickness vibration has a coupling k² of up to 0.3%, with the plate's normal along (x, y, z) = (0.66, 0.49, 0.57). Along it, the static permittivity with the cell held is 10.4, and the stiffness against stretching is 60 GPa. A shear thickness vibration's k² is up to 0.6%, with the normal along (x, y, z) = (0.08, 0.71, 0.70). Its motion is along (x, y, z) = (0.99, −0.09, −0.04), with an e of 0.11 C/m² in size and a stiffness at zero field of 22.9 GPa. The static permittivity along that normal is 10.5.", "In a film that its substrate holds in the plane, the transverse coefficient e₃₁,f, which is the charge on its faces for a stretch in the plane, is up to 0.12 C/m² in size, with the film's normal along c. With that normal, e₃₁,f is −0.12 C/m² for a stretch along (x, y, z) = (0.71, −0.70, 0.00), against +0.12 for one across that. Of the −0.12, +0.47 comes from the electrons with the atoms held, and −0.59 from the atoms' shifts, to which the vibration at 155 cm⁻¹ (56% Te and 44% In, by kinetic energy) gives −0.33. The harvesting figure e₃₁,f²/ε is up to 0.15 GPa, with the normal along c, where the film's relative permittivity is 10.9.", "In size, the largest longitudinal d is 2.7 pC/N, along (x, y, z) = (0.63, 0.52, 0.58). The largest voltage coefficient g of a plate with electrodes on its faces, which is d over the free crystal's permittivity, both along its normal, is 29.3 mV m/N, along (x, y, z) = (0.64, 0.52, 0.57). The largest shear coefficient of any cut is 5.4 pC/N in size, with the field along c, and the shear in the plane normal to the field. The crystal isn't polar, so an equal pressure on all sides gives no polarisation.", "The electrons' and the atoms' parts largely cancel, so e and the figures that follow from it are rough."]}, "run_times": {"this_property": ["r²SCAN+rVV10 finite-difference Γ-point phonons with their ground state (7 atoms, 75 k-points): 39 s on 16 vCPUs (AMD EPYC).", "r²SCAN DFPT permittivity and Born charges with their ground state (7 atoms, 75 k-points, 7×7×7 k-mesh for the density and further k-points of its own for the field's response): 74 s on 16 vCPUs (AMD EPYC).", "r²SCAN+rVV10 single point with Berry-phase polarisation, 3 runs (7 atoms, 6×6×6 k-mesh): 29 to 45 s each on 4 vCPUs (AMD EPYC), summing to 1.9 min.", "r²SCAN+rVV10 single point with Berry-phase polarisation, 2 runs (7 atoms, 6×6×6 k-mesh): 13 to 14 s each on 16 vCPUs (AMD EPYC).", "Together these used 45 vCPU-minutes."]}}